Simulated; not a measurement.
{"formula": "Li4WO5", "space_group": "P-1", "property": "infrared spectrum", "method": {"name": "r²SCAN, from the harmonic vibrations at Γ and the Born charges", "program": "dft", "known_error": "In our tests of r²SCAN on 200 measured infrared and Raman lines of 41 crystals, half of the frequencies were within 1.6% and nine in ten within 7%, soft ones worst, but no intensity was compared with a measurement."}, "notes": ["By symmetry, the optical modes are 27Ag, seen in Raman spectra alone; and 30Au, seen in infrared spectra alone.", "Only a few kinds of bond are examined in naming a mode's motion, so it may also stretch others.", "The lines are at their harmonic, transverse frequencies. Stability away from Γ wasn't calculated. Intensities are areas, averaged over directions and for a mole of the formula as it's written. A relative one has the largest as 100, and is null where symmetry forbids the line. Only the main shares of the kinetic energy are given.", "The values leave out spin–orbit coupling.", "The remaining notes are on the crystal's structure and ground state.", "In a wide-gap oxide of Ti, V, Nb, Ta, Mo or W, the gap in r²SCAN is typically 0 to 15% below the measured edge of absorption, by our tests."], "caution": "Some of these results are doubtful; see the notes after them.", "values": {"infrared_active_lines": 30, "strongest_line_cm-1": 635, "its_intensity_km_per_mol": 598, "total_intensity_km_per_mol": 7707, "highest_polar_longitudinal_frequency_cm-1": 858, "lines": [{"frequency_cm-1": 68, "symmetry": "Ag", "relative_intensity": null, "raman_active": true, "kinetic_energy": "W 85%", "motion": "turns W₂O₁₀ groups"}, {"frequency_cm-1": 133, "symmetry": "Ag", "relative_intensity": null, "raman_active": true, "kinetic_energy": "W 81%", "motion": "turns W₂O₁₀ groups"}, {"frequency_cm-1": 146, "symmetry": "Au", "relative_intensity": 38, "raman_active": false, "kinetic_energy": "Li 89%"}, {"frequency_cm-1": 172, "symmetry": "Au", "relative_intensity": 34, "raman_active": false, "kinetic_energy": "Li 86%"}, {"frequency_cm-1": 185, "symmetry": "Ag", "relative_intensity": null, "raman_active": true, "kinetic_energy": "O 50%, Li 42%"}, {"frequency_cm-1": 192, "symmetry": "Ag", "relative_intensity": null, "raman_active": true, "kinetic_energy": "W 84%", "motion": "bends W₂O₁₀ groups"}, {"frequency_cm-1": 227, "symmetry": "Au", "relative_intensity": 62, "raman_active": false, "kinetic_energy": "Li 59%, O 29%"}, {"frequency_cm-1": 237, "symmetry": "Au", "relative_intensity": 55, "raman_active": false, "kinetic_energy": "Li 55%, O 30%"}, {"frequency_cm-1": 246, "symmetry": "Ag", "relative_intensity": null, "raman_active": true, "kinetic_energy": "Li 54%, O 45%"}, {"frequency_cm-1": 250, "symmetry": "Au", "relative_intensity": 23, "raman_active": false, "kinetic_energy": "O 47%, Li 47%"}, {"frequency_cm-1": 261, "symmetry": "Ag", "relative_intensity": null, "raman_active": true, "kinetic_energy": "O 92%", "motion": "turns W₂O₁₀ groups"}, {"frequency_cm-1": 269, "symmetry": "Au", "relative_intensity": 69, "raman_active": false, "kinetic_energy": "O 60%, Li 31%", "motion": "bends W₂O₁₀ groups"}, {"frequency_cm-1": 274, "symmetry": "Ag", "relative_intensity": null, "raman_active": true, "kinetic_energy": "Li 54%, O 45%"}, {"frequency_cm-1": 276, "symmetry": "Au", "relative_intensity": 36, "raman_active": false, "kinetic_energy": "O 61%, Li 37%", "motion": "bends W₂O₁₀ groups"}, {"frequency_cm-1": 279, "symmetry": "Au", "relative_intensity": 23, "raman_active": false, "kinetic_energy": "O 61%, Li 38%", "motion": "bends W₂O₁₀ groups"}, {"frequency_cm-1": 280, "symmetry": "Au", "relative_intensity": 68, "raman_active": false, "kinetic_energy": "Li 55%, O 43%"}, {"frequency_cm-1": 292, "symmetry": "Ag", "relative_intensity": null, "raman_active": true, "kinetic_energy": "O 51%, Li 48%"}, {"frequency_cm-1": 295, "symmetry": "Ag", "relative_intensity": null, "raman_active": true, "kinetic_energy": "Li 51%, O 47%"}, {"frequency_cm-1": 319, "symmetry": "Au", "relative_intensity": 88, "raman_active": false, "kinetic_energy": "Li 64%, O 34%"}, {"frequency_cm-1": 320, "symmetry": "Au", "relative_intensity": 87, "raman_active": false, "kinetic_energy": "Li 52%, O 42%"}, {"frequency_cm-1": 323, "symmetry": "Ag", "relative_intensity": null, "raman_active": true, "kinetic_energy": "Li 54%, O 46%"}, {"frequency_cm-1": 332, "symmetry": "Ag", "relative_intensity": null, "raman_active": true, "kinetic_energy": "Li 55%, O 44%"}, {"frequency_cm-1": 336, "symmetry": "Au", "relative_intensity": 20, "raman_active": false, "kinetic_energy": "Li 66%, O 32%"}, {"frequency_cm-1": 344, "symmetry": "Ag", "relative_intensity": null, "raman_active": true, "kinetic_energy": "Li 54%, O 41%"}, {"frequency_cm-1": 346, "symmetry": "Au", "relative_intensity": 51, "raman_active": false, "kinetic_energy": "O 52%, Li 47%"}, {"frequency_cm-1": 354, "symmetry": "Au", "relative_intensity": 81, "raman_active": false, "kinetic_energy": "Li 51%, O 47%"}, {"frequency_cm-1": 357, "symmetry": "Ag", "relative_intensity": null, "raman_active": true, "kinetic_energy": "O 64%, Li 36%"}, {"frequency_cm-1": 369, "symmetry": "Ag", "relative_intensity": null, "raman_active": true, "kinetic_energy": "O 78%, Li 22%", "motion": "bends W₂O₁₀ groups"}, {"frequency_cm-1": 370, "symmetry": "Au", "relative_intensity": 39, "raman_active": false, "kinetic_energy": "O 49%, Li 49%"}, {"frequency_cm-1": 381, "symmetry": "Au", "relative_intensity": 42, "raman_active": false, "kinetic_energy": "Li 76%, O 23%"}, {"frequency_cm-1": 391, "symmetry": "Ag", "relative_intensity": null, "raman_active": true, "kinetic_energy": "Li 69%, O 30%"}, {"frequency_cm-1": 400, "symmetry": "Ag", "relative_intensity": null, "raman_active": true, "kinetic_energy": "Li 72%, O 28%"}, {"frequency_cm-1": 406, "symmetry": "Ag", "relative_intensity": null, "raman_active": true, "kinetic_energy": "Li 83%, O 16%"}, {"frequency_cm-1": 409, "symmetry": "Au", "relative_intensity": 18, "raman_active": false, "kinetic_energy": "Li 71%, O 28%"}, {"frequency_cm-1": 413, "symmetry": "Au", "relative_intensity": 12, "raman_active": false, "kinetic_energy": "Li 80%, O 20%"}, {"frequency_cm-1": 414, "symmetry": "Au", "relative_intensity": 22, "raman_active": false, "kinetic_energy": "Li 57%, O 43%"}, {"frequency_cm-1": 433, "symmetry": "Au", "relative_intensity": 39, "raman_active": false, "kinetic_energy": "Li 82%, O 17%"}, {"frequency_cm-1": 453, "symmetry": "Ag", "relative_intensity": null, "raman_active": true, "kinetic_energy": "Li 66%, O 33%"}, {"frequency_cm-1": 455, "symmetry": "Au", "relative_intensity": 17, "raman_active": false, "kinetic_energy": "Li 60%, O 37%"}, {"frequency_cm-1": 462, "symmetry": "Au", "relative_intensity": 4, "raman_active": false, "kinetic_energy": "O 72%, Li 27%", "motion": "bends W₂O₁₀ groups"}, {"frequency_cm-1": 465, "symmetry": "Ag", "relative_intensity": null, "raman_active": true, "kinetic_energy": "O 68%, Li 28%", "motion": "bends W₂O₁₀ groups"}, {"frequency_cm-1": 474, "symmetry": "Au", "relative_intensity": 34, "raman_active": false, "kinetic_energy": "O 60%, Li 40%"}, {"frequency_cm-1": 476, "symmetry": "Ag", "relative_intensity": null, "raman_active": true, "kinetic_energy": "Li 57%, O 39%"}, {"frequency_cm-1": 489, "symmetry": "Au", "relative_intensity": 28, "raman_active": false, "kinetic_energy": "O 55%, Li 40%"}, {"frequency_cm-1": 500, "symmetry": "Ag", "relative_intensity": null, "raman_active": true, "kinetic_energy": "O 98%", "motion": "bends W₂O₁₀ groups"}, {"frequency_cm-1": 504, "symmetry": "Au", "relative_intensity": 5, "raman_active": false, "kinetic_energy": "O 49%, Li 47%"}, {"frequency_cm-1": 518, "symmetry": "Ag", "relative_intensity": null, "raman_active": true, "kinetic_energy": "O 97%", "motion": "stretches W–O antisymmetrically"}, {"frequency_cm-1": 570, "symmetry": "Ag", "relative_intensity": null, "raman_active": true, "kinetic_energy": "O 92%", "motion": "stretches W–O symmetrically"}, {"frequency_cm-1": 600, "symmetry": "Au", "relative_intensity": 86, "raman_active": false, "kinetic_energy": "O 69%, Li 26%", "motion": "stretches W–O"}, {"frequency_cm-1": 606, "symmetry": "Ag", "relative_intensity": null, "raman_active": true, "kinetic_energy": "O 87%", "motion": "stretches W–O antisymmetrically"}, {"frequency_cm-1": 635, "symmetry": "Au", "relative_intensity": 100, "raman_active": false, "kinetic_energy": "O 74%, Li 19%", "motion": "stretches W–O antisymmetrically"}, {"frequency_cm-1": 695, "symmetry": "Au", "relative_intensity": 25, "raman_active": false, "kinetic_energy": "O 90%", "motion": "stretches W–O antisymmetrically"}, {"frequency_cm-1": 723, "symmetry": "Ag", "relative_intensity": null, "raman_active": true, "kinetic_energy": "O 89%", "motion": "stretches W–O antisymmetrically"}, {"frequency_cm-1": 728, "symmetry": "Ag", "relative_intensity": null, "raman_active": true, "kinetic_energy": "O 90%", "motion": "stretches W–O antisymmetrically"}, {"frequency_cm-1": 749, "symmetry": "Au", "relative_intensity": 63, "raman_active": false, "kinetic_energy": "O 83%", "motion": "stretches W–O antisymmetrically"}, {"frequency_cm-1": 820, "symmetry": "Au", "relative_intensity": 21, "raman_active": false, "kinetic_energy": "O 98%", "motion": "stretches W–O"}, {"frequency_cm-1": 839, "symmetry": "Ag", "relative_intensity": null, "raman_active": true, "kinetic_energy": "O 96%", "motion": "stretches W–O symmetrically"}]}, "structure": {"cell": {"a": 5.059, "b": 5.094, "c": 7.703, "alpha": 108.5, "beta": 101.8, "gamma": 101.29}, "sites": [["Li", "1a", 0, 0, 0], ["Li", "1f", 0.5, 0, 0.5], ["Li", "2i", 0.0703, 0.1929, 0.6977], ["Li", "2i", 0.1945, 0.3846, 0.3893], ["Li", "2i", 0.2788, 0.5965, 0.0982], ["W", "2i", 0.3917, 0.7795, 0.7821], ["O", "2i", 0.0737, 0.6094, 0.8451], ["O", "2i", 0.1663, 0.8118, 0.5722], ["O", "2i", 0.2779, 0.0107, 0.249], ["O", "2i", 0.3684, 0.1752, 0.9583], ["O", "2i", 0.4494, 0.4313, 0.664]], "relaxed_in": "r²SCAN", "starting_structure": "a calculated one from the Open Quantum Materials Database"}, "ground_state": {"method": "r²SCAN", "program": "dft", "energy_above_hull_meV_per_atom": 0, "magnetic_order": "none"}, "notes_on_the_results": {"notes": ["The second strongest line, at 319 cm⁻¹, is 88% as strong as the strongest, so a small error could make them change places.", "The Born charges, as means over directions and each element's atoms, are 1.14 for Li, 5.83 for W and −2.08 for O. A line's dipole needn't follow from the mean Born charges, since their principal values run from 0.47 to 1.63 for Li and from −3.44 to −1.20 for O.", "The remaining notes are on the crystal's structure and ground state.", "Learned potentials relaxed some other structures of this formula and put them higher, and DFT didn't calculate them, so one may still be lower."]}, "run_times": {"this_property": ["r²SCAN DFPT Γ-point phonons, permittivity and Born charges with their ground state (20 atoms, 72 k-points, further k-points of its own for the field's response): 46 s on 16 vCPUs (AMD EPYC)."]}}